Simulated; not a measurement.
{"formula": "MgPd2Ga8", "space_group": "C2/m", "property": "orbital make-up of the electronic states", "method": {"name": "r²SCAN, with Löwdin's projections of the states", "program": "our DFT code", "known_error": "In our tests on 61 crystals, our DFT code and VASP agreed within 0.05 eV on a centre and 1 point on a share nine times in ten, but another choice of orbitals often changes a share by 10 to 60% of itself, and typically moves a centre by 0.1 eV, or by 0.3 for an early metal's d and 0.7 for a metal's p."}, "notes": ["Our DFT code projects the states on free atoms' orbitals, made orthogonal by Löwdin's method, and our own script averages over energy, so counts and shares are approximate.", "A shell's centre is the mean energy of the middle 80% of its filled states, over all its element's atoms, and its marks are the means around their 10% and 90% points. Its count includes its share of the bonds, so a formally empty shell has one too.", "Energies are from the Fermi level, and states are counted down to −12 eV, or −17 for Ga 4s and Ga 4p. A shell may have gaps between its marks, so its centre is a mean and needn't be a level. Weight in a distant band can pull a mark far out, and the centre too.", "Densities of states are of both spins, and are converged to about 5%, except beside narrow peaks and in dips. Those at the Fermi level are averaged over about 0.1 eV, so beside a steep edge they take in its tail.", "The rest of the states lies in shells that aren't named, such as most elements' outer s, or in no orbital, as between the atoms. Most metals' empty p shells aren't projected on, so their neighbours' counts and shares take in part of that weight."], "values": {"filled_shells": {"Pd 4d": {"electrons_per_atom": 9.3, "centre_eV": -4.2, "lower_mark_eV": -5.7, "upper_mark_eV": -2.6}, "Ga 4s": {"electrons_per_atom": 1.2, "centre_eV": -6.26, "lower_mark_eV": -10.2, "upper_mark_eV": -1.5}, "Ga 4p": {"electrons_per_atom": 2.0, "centre_eV": -4.04, "lower_mark_eV": -8.8, "upper_mark_eV": -0.9}}, "states_at_the_fermi_level_per_eV_per_atom": 0.33, "mean_states_per_eV_per_atom_in_ranges_from_the_fermi_level": {"−1.5 to 0 eV": 0.3, "−0.3 to 0 eV": 0.31, "0 to 0.3 eV": 0.37, "0 to 1.5 eV": 0.37}, "shares_at_the_fermi_level_percent": {"Ga 4p": 56, "Ga 4s": 25, "Pd 4d": 13, "the rest": 7}, "states_at_the_fermi_level_per_eV_per_atom_of_its_element": {"Pd 4d": 0.24, "Ga 4s": 0.11, "Ga 4p": 0.26}}, "structure": {"cell": {"a": 11.445, "b": 7.066, "c": 5.054, "beta": 101.39}, "sites": [["Mg", "2a", 0, 0, 0], ["Pd", "4i", 0.2204, 0, 0.3082], ["Ga", "4i", 0.2134, 0, 0.8018], ["Ga", "4i", 0.4188, 0, 0.1413], ["Ga", "8j", 0.1031, 0.2881, 0.4086]], "relaxed_in": "r²SCAN", "starting_structure": "a calculated one from the Alexandria database"}, "ground_state": {"method": "r²SCAN", "program": "our DFT code", "energy_above_hull_meV_per_atom": 122, "magnetic_order": "none"}, "notes_on_the_results": {"notes": ["Within 1.5 eV of the Fermi level the density of states, per eV and atom and averaged over about 0.1 eV, is highest (0.42) at +1.30 eV. Within 1.5 eV of the Fermi level it is lowest (0.24) at −0.50 eV."]}, "run_times": {"this_property": ["Our DFT code, r²SCAN single point with density of states (11 atoms, 252 k-points, 1,573-point k-mesh for the density of states): 25 s on 16 vCPUs (AMD EPYC)."]}}